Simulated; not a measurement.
{"property": "migration barrier of a dopant or an impurity", "host": "WSe2", "host_structure": "bulk 2H", "guest": "In", "defect": "interstitial In", "charge": 1, "unpaired_electrons": 0, "choice_of_charge": "A rough first look in r²SCAN tried the charges +3 and +1. This one was taken as the lowest of those over part of the gap. It needn't be the stable one at a given Fermi level.", "definition": "The highest point of the lowest path that was found on which the guest can travel without end in at least one direction, counted from the defect's lowest form (a form is a relaxed local minimum), at a fixed charge and spin. As for diffusion in equilibrium, the path needn't pass through that form, though a guest that starts there has to get out of it first. The guest may take a host atom's site while that atom stays beside it (within 3.3 Å for the lowest form, unless the path has a lower one, and about 4.7 Å on the way, or 0.3 Å more in the larger cell). It leaves out the energy to form the defect, and any trapping at others.", "method": "Plane-wave PAW DFT in our DFT code, on the host's measured lattice (Schutte et al., 1987, doi:10.1016/0022-4596(87)90057-0), with the supercell fixed and all atoms free, but for one far atom in each layer, whose two coordinates along the layer were fixed to keep the layers in register. Forms were relaxed from many starts and joined by climbing-image elastic bands, in r²SCAN at 420 eV, in 72 sites with one mean-value k-point. The search then went on from its low forms and hops in 192 sites with one mean-value k-point. In all it took 64 relaxations and 28 bands in r²SCAN. r²SCAN's barrier is from single points on the deciding structures, at 520 eV with 2×2×2 k-points. HSE06's adds to each of those the change from r²SCAN to HSE06 in the 72-site cell, where both relaxed the forms and the bands. HSE06 had no search of its own. The barrier has no spin polarisation. Single points at 420 eV, with the searches' k-points, then tested the lowest form and the highest saddle against r²SCAN's triplet and, if that lay under 2.5 eV above, against a start with opposite spins. Warnings about magnetism can come from those. A charged cell has a uniform background, and no correction, which would nearly cancel in a barrier. There is no zero-point, thermal, spin–orbit or added dispersion term.", "known_errors": "Against measured barriers of interstitials, r²SCAN missed 13 in covalent semiconductors, mostly silicon, by 0.11 eV on average (at worst 0.75 too low); 5 of H, Li and He in TiO₂, SnO₂ and In₂O₃ by 0.42 eV on average (at worst 1.15 too low); and 10 loosely measured ones, most in nitrides, by 0.43 eV on average (at worst 1.15 too low). HSE06 did about as well. None was of a halogen or in HfO₂, ZrO₂ or Al₂O₃, and a measured barrier can include trapping or be along a harder direction. The search can miss a lower form or path. A second one, with other random starts and twice the effort, moved 3 of 97 barriers by over 0.1 eV. VASP, on the same structures, came within 0.02 eV of 18 r²SCAN barriers of closed-shell defects in hosts with a gap, on average, and 0.11 at worst.", "doubts": ["Some of these results are doubtful; see the notes after them."], "migration_barrier_eV": {"r2SCAN": 1.43, "HSE06": 1.39}, "r2SCAN_barrier_is_for_travel": "within the (0 0 1) plane", "directions": {"about": "These are r²SCAN's as relaxed, and those by extent count from form A. Directions and planes are in the conventional cell, and stand for their equivalents, which together may span more dimensions than one path does. All but the lowest had a lighter search, and so are upper bounds.", "r2SCAN_barriers_by_extent_of_travel_eV": {"within the (0 0 1) plane": 1.43}}, "path": {"about": "Structures and energies here are r²SCAN's as relaxed, before the final single points, and energies count from form A. A letter stands for all of a form's copies by symmetry, and a hop may be taken either way. Up to five of the lowest forms are listed, with those on the path. Other atoms than those named may lie well off their sites.", "forms": {"A": {"r2SCAN_energy_eV": 0.0, "is": "In between the sites. Nearest to the guest are 6 Se at 2.67 to 2.68 Å."}, "B": {"r2SCAN_energy_eV": 2.37, "is": "In between the sites. Nearest to the guest are 4 Se at 2.40 to 2.60 Å and 1 W at 2.75 Å."}, "C": {"r2SCAN_energy_eV": 4.95, "is": "In 0.9 Å from a site of W, with a displaced W atom 2.5 Å from it. Nearest to the guest are 2 Se at 2.49 Å, 2 W at 2.50 to 2.62 Å, 2 Se at 2.81 Å and 2 W at 2.99 to 3.03 Å."}}, "hops": [{"hop": 1, "between": ["A", "A"], "largest_moves": "In by 3.3 Å", "r2SCAN_energies_along_it_eV": [0.0, 0.06, 0.5, 1.04, 1.43, 1.04, 0.41, 0.06, 0.0], "is_the_highest": true}], "a_sequence_of_hops_that_repeats": [1], "at_the_highest_saddle": "Nearest to the guest are 2 Se at 2.48 Å and 4 Se at 2.96 to 2.97 Å."}, "r2SCAN_as_relaxed_by_sites_in_the_supercell_eV": {"72": 1.67, "192": 1.43, "72, for the larger cell's form and saddle": 1.68}, "structures": {"about": "The cells are the host's measured ones. The atoms are those within 4.5 Å of the guest, in Å from it, as r²SCAN relaxed them. The saddle needn't lie beside the lowest form.", "space_group": "P6_3/mmc (194)", "conventional_cell_ang": [[3.282, 0.0, 0.0], [-1.641, 2.842, 0.0], [0.0, 0.0, 12.96]], "supercell_ang": [[13.128, 0.0, 0.0], [-6.564, 11.369, 0.0], [0.0, 0.0, 25.92]], "lowest_form": ["In 0.00 0.00 0.00", "Se 0.00 1.98 1.80", "Se 0.00 -1.98 -1.80", "Se 1.72 0.99 -1.80", "Se 1.72 -0.99 1.80", "Se -1.72 0.99 -1.80", "Se -1.72 -0.99 1.80", "W 1.65 -0.96 -3.40", "W 1.66 0.95 3.40", "W -1.66 0.96 3.40", "W -1.66 -0.96 -3.40", "W 0.00 1.91 -3.40", "W 0.00 -1.91 3.40", "Se 3.27 -1.89 -1.69", "Se 3.27 1.89 1.69", "Se -3.28 1.89 1.69", "Se -3.28 -1.89 -1.69", "Se 0.00 3.78 -1.69", "Se 0.00 -3.78 1.69"], "highest_saddle": ["In 0.00 0.00 0.00", "Se 1.09 0.63 2.13", "Se -1.09 -0.63 -2.13", "Se 2.34 -0.52 -1.75", "Se 0.72 2.29 -1.75", "Se -2.34 0.51 1.75", "Se -0.73 -2.29 1.75", "W 0.73 0.42 -3.49", "W -0.73 -0.42 3.49", "Se -0.71 3.33 1.76", "Se 0.70 -3.34 -1.76", "Se 2.53 -2.28 1.76", "Se -2.54 2.28 -1.76", "W 0.92 2.54 3.57", "W -0.92 -2.55 -3.57", "W 2.66 -0.48 3.57", "W -2.67 0.48 -3.57"]}, "notes_on_the_results": {"doubts": ["r²SCAN's barrier changed by -0.24 eV from the smaller supercell to the larger, so it may not be converged in the cell's size. The larger has twice as many layers but is only 15% wider, so the guest is hardly more dilute along them."]}, "warnings_in_any_run_including_those_set_aside": {"cutoff_below_recommended": "The cutoff of 420 eV is below the recommended 500 eV.", "changed_orbitals": "An atom's p, d or f electrons moved to other orbitals or atoms between two SCF runs.", "neb_end_point": "The last end point has a residual force of 0.104 eV/Å, so the barrier from this end point is underestimated.", "neb_electronic_states": "The barrier may be based on energies from two different electronic states.", "lost_moment": "An atom or the cell lost its initial magnetic moment.", "gap_may_close": "The band gap may be spurious or overestimated because this calculation uses exact exchange with too few k-points."}, "run_times": ["a first look at one charge, with several r²SCAN relaxations side by side, in our DFT code (73 atoms): 466 s on 16 vCPUs (AMD EPYC).", "a stretch of the search, which is many r²SCAN relaxations and elastic bands, in our DFT code, 2 runs (73 atoms): 1,342 to 7,133 s each on 16 vCPUs (AMD EPYC).", "r²SCAN single point, in our DFT code, 2 runs (73 atoms): 27 to 29 s each on 16 vCPUs (AMD EPYC).", "a stretch of the search, which is many r²SCAN relaxations and elastic bands, in our DFT code, 3 runs (193 atoms): 3,113 to 9,166 s each on 32 vCPUs (AMD EPYC).", "r²SCAN single point, at the higher cutoff and on the finer mesh, in our DFT code, 2 runs (193 atoms): 626 to 697 s each on 16 vCPUs (AMD EPYC).", "relaxations in r²SCAN and then in HSE06, in our DFT code (73 atoms): 204 s on 16 vCPUs (AMD EPYC).", "elastic bands in r²SCAN and then in HSE06, with their ends' relaxations, in our DFT code (73 atoms): 867 s on 16 vCPUs (AMD EPYC).", "HSE06 single point, in our DFT code (73 atoms): 127 s on 16 vCPUs (AMD EPYC).", "r²SCAN single points that test a closed shell against spin-polarised states, in our DFT code (193 atoms): 680 s on 32 vCPUs (AMD EPYC).", "r²SCAN and HSE06 single points that test a closed shell against spin-polarised states, in our DFT code, 2 runs (73 atoms): 857 to 888 s each on 16 vCPUs (AMD EPYC)."]}